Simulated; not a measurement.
{"formula": "SrIr2B2", "space_group": "Fddd", "property": "Seebeck coefficient against doping and temperature", "of": {"carriers": "electrons"}, "method": {"name": "Boltzmann equation at a constant relaxation time, on HSE06's bands with spin–orbit coupling, as our own script fitted them to its levels and r²SCAN's", "program": "The DFT code and BoltzTraP2 26.3.1", "known_error": "In our tests on five undoped semimetals at 300 K, it had the wrong sign in two, and missed the measured coefficients by 8 to 79 μV/K, while it gave another, Fe₂VAl, a false gap of about 1 eV. In later tests with the DFT code on ScAs and WSi₂, whose bands overlap by over 1 eV, it had the right signs, and missed their small coefficients by up to 7 μV/K. Our only test on a doped crystal whose bands overlap by over 0.1 eV in r²SCAN was Cu₃SbSe₄, which is really a semiconductor, and there it missed measured coefficients by up to 370 μV/K."}, "notes": ["BoltzTraP2 interpolated the bands from 814 k-points that symmetry leaves distinct, and misses further points near the edges by about 4 meV.", "Each mass is that of one parabolic band with as many electrons and the same conductivity or Seebeck coefficient. Those are of the electrons alone, and count the undoped crystal's own among them.", "The values without an axis are for grains of all orientations side by side.", "While one sign of carrier conducts, the coefficient depends on how the relaxation time changes with energy, and not on its length. The second set of values has scattering in proportion to the density of states, which in doped crystals missed measurements by more, nearly always falling short, and sometimes had the wrong sign. Among undoped semimetals it had the measured sign in CoSi, NbP, NbAs, TaAs and ScAs, but on r²SCAN's bands not in Fe₂VAl.", "Doping only moves the Fermi level in the static crystal's bands, which is crude at 10²¹ per cm³. Phonon drag and polarons are left out, and whether the crystal can be so doped or so heated isn't calculated."], "caution": "Some of these results are doubtful; see the notes after them.", "values": {"net_doping_per_cm3": [1e+18, 1e+19, 1e+20, 1e+21], "seebeck_coefficient_microvolt_per_K": {"300 K": [7, 7, 6, 1], "600 K": [17, 16, 15, -1], "900 K": [24, 24, 22, -3]}, "seebeck_coefficient_with_scattering_by_density_of_states_microvolt_per_K": {"300 K": [-1, -1, -2, -6], "600 K": [0, 0, -1, -16], "900 K": [1, 1, -1, -15]}, "seebeck_coefficient_by_axis_microvolt_per_K": {"a": {"300 K": [-15, -15, -15, -13], "600 K": [-26, -26, -27, -28], "900 K": [-36, -36, -37, -42]}, "b": {"300 K": [10, 10, 9, 8], "600 K": [22, 22, 21, 11], "900 K": [33, 33, 32, 15]}, "c": {"300 K": [36, 36, 36, 31], "600 K": [71, 71, 71, 48], "900 K": [94, 94, 93, 59]}}, "conductivity_over_relaxation_time_1e18_per_ohm_m_s": {"300 K": [91, 91, 90, 84], "600 K": [93, 93, 92, 87], "900 K": [98, 98, 97, 92]}, "conductivity_over_relaxation_time_by_axis_1e18_per_ohm_m_s": {"a": {"300 K": [85, 85, 87, 110], "600 K": [87, 87, 89, 110], "900 K": [91, 91, 93, 120]}, "b": {"300 K": [140, 140, 130, 120], "600 K": [140, 140, 140, 120], "900 K": [140, 140, 140, 120]}, "c": {"300 K": [51, 51, 48, 26], "600 K": [54, 54, 51, 30], "900 K": [60, 59, 57, 37]}}, "undoped_seebeck_coefficient_microvolt_per_K": {"300 K": 7, "600 K": 17, "900 K": 24}, "undoped_seebeck_coefficient_with_scattering_by_density_of_states_microvolt_per_K": {"300 K": -1, "600 K": 0, "900 K": 1}, "undoped_seebeck_coefficient_by_axis_microvolt_per_K": {"a": {"300 K": -15, "600 K": -26, "900 K": -36}, "b": {"300 K": 10, "600 K": 22, "900 K": 33}, "c": {"300 K": 36, "600 K": 71, "900 K": 94}}, "undoped_conductivity_over_relaxation_time_1e18_per_ohm_m_s": {"300 K": 91, "600 K": 93, "900 K": 98}, "undoped_conductivity_over_relaxation_time_by_axis_1e18_per_ohm_m_s": {"a": {"300 K": 85, "600 K": 87, "900 K": 91}, "b": {"300 K": 140, "600 K": 140, "900 K": 140}, "c": {"300 K": 51, "600 K": 54, "900 K": 60}}, "undoped_carriers_of_each_sign_per_cm3": {"300 K": 6.9e+20, "600 K": 7.2e+20, "900 K": 7.9e+20}, "fermi_level_above_the_conduction_band_bottom_eV": {"300 K": [0.37, 0.38, 0.39, 0.51], "600 K": [0.38, 0.38, 0.39, 0.51], "900 K": [0.38, 0.38, 0.4, 0.52]}, "conductivity_mass_in_electron_masses": {"300 K": [0.44, 0.44, 0.45, 0.5], "600 K": [0.45, 0.45, 0.46, 0.51], "900 K": [0.47, 0.47, 0.47, 0.53]}, "seebeck_mass_in_electron_masses": {"300 K": [0.78, 0.78, 0.78, 0.75], "600 K": [0.75, 0.75, 0.75, 0.75], "900 K": [0.74, 0.74, 0.75, 0.77]}, "highest_power_factor_over_relaxation_time_1e10_W_per_m_K2_s": {"600 K": 0.018, "900 K": 0.073}, "doping_at_that_power_factor_per_cm3": {"600 K": 1e+21, "900 K": 1e+21}, "seebeck_coefficient_at_that_power_factor_microvolt_per_K": {"600 K": -1, "900 K": -3}, "overlap_of_these_bands_eV": 0.6}, "structure": {"origin_choice": 2, "cell": {"a": 6.064, "b": 9.42, "c": 10.707}, "sites": [["Sr", "8a", 0.125, 0.125, 0.125], ["Ir", "16g", 0.125, 0.125, 0.4941], ["B", "16f", 0.125, 0.4512, 0.125]], "relaxed_in": "r²SCAN", "starting_structure": "a measured one from the Crystallography Open Database"}, "ground_state": {"method": "r²SCAN", "program": "dft", "energy_above_hull_meV_per_atom": 0, "magnetic_order": "none"}, "notes_on_the_results": {"notes": ["The bands are r²SCAN's, corrected by a fit to HSE06's own levels at 72 k-points. Near the edges the fit misses a point that is left out of it by about 24 meV, on average.", "The bands have an overlap of 0.60 eV, against an overlap of 0.51 eV in r²SCAN with spin–orbit coupling. A narrow gap or an overlap can change much with the method, and these results with it. HSE06 was made self-consistent on a thin k-mesh, which can widen a narrow gap by about 0.05 eV.", "Within 0.3 eV of their bottom, the conduction bands have minima at a point near k = (0, 0.07, 1) (2 valleys). Here k is in the reciprocal axes of the conventional cell. Valleys with a barrier of under 15 meV between them count as one.", "If the real crystal has a gap, even HSE06 may leave it too narrow or closed, since the structure was relaxed without one, which can move the bonds that set it.", "The undoped crystal's own electrons and holes change the coefficient by 10 μV/K or more up to 10²¹ per cm³ at 300 K, up to 10²¹ at 600 K and up to 10²¹ at 900 K, and the second set's often at heavier doping and lower temperature too. Those values, of which some even have their sign reversed, hang on the overlap, and on giving electrons and holes the same relaxation time.", "The undoped values hang on the overlap, and the coefficient above all on the assumption that electrons and holes have the same relaxation time. At 300 K the two sets disagree even in its sign, so the bands alone don't settle it.", "The highest power factor is sought among the dopings of 10¹⁷ to 10²¹ per cm³ that give the coefficient the carriers' own sign, and leave the Fermi level within 0.5 eV of the overlap. At 600 and 900 K it is still rising at one of those limits. At 300 K there is no such doping. At 600 and 900 K its coefficient is under 100 μV/K in size, so the carriers' own conduction of heat would leave a poor thermoelectric."]}, "run_times": {"this_property": ["r²SCAN+SOC single point with band energies, 12 runs (10 atoms, 360 k-points): from 15 s (bands at 8 k-points) to 54 s (bands at 134 k-points) on 16 vCPUs (AMD EPYC), summing to 5.7 min.", "Gaussian-process model of a hybrid's correction to the bands, 5 runs: 1 to 2 s each on 4 vCPUs (AMD EPYC), summing to 9 s.", "HSE06+SOC single point with band energies, 4 runs (10 atoms, 3×3×3 k-mesh, light settings): from 4.2 min (bands at 15 k-points) to 5.6 min (bands at 19 k-points) on 16 vCPUs (AMD EPYC), summing to 19 min.", "BoltzTraP2, band interpolation and Boltzmann transport (10 atoms, 8 bands, 814 irreducible k-points): 29 s on 4 vCPUs (AMD EPYC).", "BoltzTraP2, band interpolation and search for valleys (10 atoms, 8 bands, 814 irreducible k-points): 26 s on 4 vCPUs (AMD EPYC).", "Together these used 6.6 vCPU-hours."]}}